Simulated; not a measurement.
{"formula": "MgZnMnF6", "space_group": "P-31c", "property": "refractive index and optical absorption", "method": {"name": "r²SCAN+U by independent particles, moved to HSE06's gap, without excitons, local fields, phonons or spin–orbit coupling", "program": "dft", "known_error": "We have no test on magnets, and in our tests on 54 other crystals with direct gaps over 1.2 eV, it missed the refractive index measured below the gap by 3% on average."}, "notes": ["In a magnet one shift for all transitions is crude, and those within an ion's own shell, which colour many such crystals, are missing.", "The onsets share the error of HSE06's gap. We have no test on such salts of divalent manganese, and in our tests on ten ionic halides without moments, to which it gave 4 to 6 eV, HSE06 was 1.1 to 2.6 eV narrower than the measured band gap.", "The remaining notes are on the crystal's structure and ground state.", "In our tests on five chlorides and bromides, the gap in r²SCAN with a U was up to 1.5 eV too narrow. We have tested no fluoride, whose gap may be several eV too narrow.", "r²SCAN+U can choose the wrong magnetic order, or give one to a crystal that really has none."], "caution": "The crystal's structure or ground state is in some doubt; see the notes after the results.", "values": {"refractive_index_at_long_wavelengths": 1.47, "electronic_permittivity": 2.16, "refractive_index_at_589_nm": 1.48, "refractive_index_at_589_nm_by_polarisation": {"across c": 1.48, "along c": 1.47}, "birefringence_at_long_wavelengths": 0.015, "birefringence_at_589_nm": 0.016, "abbe_number": 85, "onset_of_direct_absorption_at_1_per_μm_eV": 6.44, "onset_above_band_gap_eV": 1.16, "onset_of_direct_absorption_at_10_per_μm_eV": 8.39, "direct_absorption_at_589_nm_per_μm": 0, "efficiency_of_an_ideal_solar_cell_0.5_μm_thick_by_direct_absorption_percent": 0.0}, "structure": {"cell": {"a": 5.161, "c": 9.139}, "sites": [["Mg", "2c", "1/3", "2/3", 0.25], ["Zn", "2d", "2/3", "1/3", 0.25], ["Mn", "2b", 0, 0, 0], ["F", "12i", 0.0067, 0.3462, 0.1329]], "relaxed_in": "r²SCAN+U (U = 1.7 eV on Mn)", "starting_structure": "a calculated one from the Alexandria database"}, "ground_state": {"method": "r²SCAN+U", "program": "dft", "energy_above_hull_meV_per_atom": 19, "magnetic_order": "antiferromagnetic", "kind_of_order_is_decided_in_this_method": false}, "notes_on_the_results": {"notes": ["Every transition is moved up by 1.20 eV, which makes the least direct gap 5.28 eV, as in HSE06. That is also its band gap.", "The transition across r²SCAN+U's least direct gap, at Γ, is forbidden or nearly so: its Kane energy 2|p|²/m is under 0.01 eV. The first transition at that point whose mean Kane energy is 1 eV or more lies 2.61 eV higher.", "Direct absorption that is under 1 per μm, but can still matter in a thick piece, begins at the least direct gap of 5.28 eV.", "Some polarisation reaches 1 per μm at 6.41 eV, and at 6.53 eV all of them do, a spread of 0.12 eV. By axis, it is first reached at 6.41 eV across c and 6.53 eV along c.", "Up to 12 eV, the mean ε₂, smoothed, has a peak of 1.4 at 10.6 eV.", "The remaining notes are on the crystal's structure and ground state.", "The magnetic order is undecided, since the lowest states are too close to rank with confidence.", "The gap depends on the order: in r²SCAN+U and on the same k-points, another state, with a net moment of 5.0 μB per formula unit, has a gap that is 0.37 eV narrower."]}, "run_times": {"this_property": ["HSE06 single point (18 atoms, 32 k-points, spin-polarised): 21 s on 16 vCPUs (AMD EPYC).", "r²SCAN+U single point with independent-particle optics, 2 runs (18 atoms, 196 k-points, spin-polarised): 24 s (1 k-point for the optics, 40 empty bands) and 8.4 min (59 empty bands) on 16 vCPUs (AMD EPYC).", "Together these used 2.4 vCPU-hours."]}}